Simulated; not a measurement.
{"formula": "La3Au2Ga9", "space_group": "Immm", "property": "electric field gradients and quadrupole couplings", "method": {"name": "r²SCAN", "program": "dft", "known_error": "These runs use's own PAW data, which differ from the ground state's."}, "notes": ["The gradients are for atoms at rest. Vzz is the tensor's principal value of largest size. A coupling is the size of eQVzz/h, for the isotope's tabulated quadrupole moment Q (Stone, IAEA, INDC(NDS)-0833, 2021). A site's number counts its element's sites in the structure's order.", "Spin–orbit coupling is left out, which can move the gradients at and beside Au. In our tests it moved some heavy elements' by next to nothing, and Bi's in Bi₂Se₃ by over half."], "caution": "Some of these results are doubtful; see the notes after them.", "structure": {"cell": {"a": 4.383, "b": 10.158, "c": 12.896}, "sites": [["La", "2a", 0, 0, 0], ["La", "4i", 0, 0, 0.3214], ["Au", "4h", 0, 0.2269, 0.5], ["Ga", "2d", 0.5, 0, 0.5], ["Ga", "8l", 0, 0.2703, 0.1381], ["Ga", "8l", 0, 0.3727, 0.3313]], "relaxed_in": "r²SCAN", "starting_structure": "a calculated one from the Alexandria database"}, "values": {"sites": {"La1": {"Vzz_1e21_V_per_m2": -1.69, "asymmetry": 0.11, "isotope": "139La", "quadrupole_coupling_size_MHz": 8.4, "highest_NQR_line_MHz": 1.8}, "La2": {"Vzz_1e21_V_per_m2": 6.36, "asymmetry": 0.67, "isotope": "139La", "quadrupole_coupling_size_MHz": 31.7, "highest_NQR_line_MHz": 6.46}, "Au": {"Vzz_1e21_V_per_m2": 1.16, "asymmetry": 0.21, "Vzz_axis": "along a", "isotope": "197Au", "quadrupole_coupling_size_MHz": 15.4, "highest_NQR_line_MHz": 7.74}, "Ga1": {"Vzz_1e21_V_per_m2": 7.04, "asymmetry": 0.71, "isotope": "69Ga", "quadrupole_coupling_size_MHz": 29.1, "highest_NQR_line_MHz": 15.7}, "Ga2": {"Vzz_1e21_V_per_m2": -4.67, "asymmetry": 0.8, "isotope": "69Ga", "quadrupole_coupling_size_MHz": 19.3, "highest_NQR_line_MHz": 10.6}, "Ga3": {"Vzz_1e21_V_per_m2": 2.34, "asymmetry": 0.08, "isotope": "69Ga", "quadrupole_coupling_size_MHz": 9.67, "highest_NQR_line_MHz": 4.84}}}, "ground_state": {"method": "r²SCAN", "program": "dft", "energy_above_hull_meV_per_atom": 82, "magnetic_order": "none"}, "notes_on_the_results": {"notes": ["At Au, a coarser mesh of k-points changes the gradient by 18%.", "By Löwdin's projections in the DFT code, Au's d orbitals hold 9.54 electrons, and dxy + dx²−y² − (dxz + dyz)/2 − dz² is −0.02, with z along the axis of Vzz. These counts move charge from anions to cations, so they compare only between sites with like neighbours, and to about 0.03 electron. A positive imbalance makes Vzz more positive, but uneven p orbitals, which aren't counted, often outweigh it.", "The gradient at Au is less sure than the known error says. Those of linear gold(I) were 11 to 38% too small, and those of square-planar gold(III) up to 1.9 mm/s off, most of all where the measured one is near zero.", "At La1, La2, Ga1, Ga2 and Ga3, a coarser mesh of k-points may change the gradient by up to a quarter, or by 0.04 × 10²¹ V/m² where it is small."]}, "run_times": {"this_property": ["r²SCAN single point with electric field gradients (14 atoms, 675 k-points): 64 s on 4 vCPUs (Intel Xeon).", "r²SCAN single point with electric field gradients on a coarser k-mesh as a check (14 atoms, 324 k-points): 1.9 min on 4 vCPUs (Intel Xeon).", "r²SCAN single point (14 atoms, 324 k-points): 24 s on 16 vCPUs (Intel Xeon).", "Together these used 18 vCPU-minutes."]}}